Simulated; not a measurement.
{"property": "energy of a planar fault in a random alloy", "host": "GaSb", "host_structure": "zinc-blende", "alloy": "Ga(1−x)In(x)Sb at x = 0.5", "fault": "intrinsic stacking fault on (1 1 1)", "series": ["The intrinsic stacking fault on (1 1 1) in zinc-blende Ga(1−x)In(x)Sb"], "definition": "The energy is the excess over the same cell before it slips, for each unit of area. It's the mean over six planes, each slipped in turn in its three directions, with no atoms changing places, and so with no segregation. The alloy is taken as random, in the host's structure, and needn't be stable so.", "method": "r²SCAN, with plane waves and PAW, in a leaning periodic cell of 144 atoms with no vacuum, and one fault in its 22 Å. The cell is a special quasirandom one of our own making, with as many guests in each plane, annealed so that their pairs, and the changes in those on slipping, are near a random alloy's. Its volume and atoms were relaxed. After each slip the atoms and the cell's height relaxed again. The plane waves faded out smoothly about a cutoff of 360 eV, with Gaussian smearing of 0.02 eV, and energies are taken to zero width. The k-mesh was 2×2×1, shifted off Γ. The DFT code's search for lower electronic states ran on each final structure, and included magnetic ones. HSE06 and PBEsol repeated every slip as single points on r²SCAN's structures, at 300 and 300 eV. The structures were scaled by 0.997 for PBEsol, which brings the pure host to that functional's own volume. There is no spin–orbit coupling, and no vibration or temperature. r²SCAN took 3 such cells, from different seeds, and the energy is their mean. The other methods took the first alone, and add r²SCAN's change from that to the mean. The details below are the first's.", "known_errors": "The changes from the pure host missed their check against six measured alloys, of Cu, Ag, Ni and Ge. All fell, as measured, but five fell too far, and the median error was 91% (19 mJ/m²). In Cu that can take the energy below zero, where the measured ones stay positive. The one semiconductor was GeSi, whose measured change is within its own error. Real alloys needn't be random. Denser k-meshes moved three metallic alloys' energies by about 2 mJ/m² or less, which is up to a third of a small one. Six pure metals in this short cell were within 3 mJ/m² of their own records, which is 16% for Ag. Dilute cells from different seeds can be alike, and then understate the error.", "fault_energy_mJ_per_m2": {"r2SCAN": 39.0, "HSE06": 35.3, "PBEsol": 38.4}, "agreement": "The methods agree on the sign. They span 3.7, or 10% of their mean size.", "by_cell_r2SCAN_mJ_per_m2": [39.6, 37.8, 39.5], "by_slip_mJ_per_m2": {"r2SCAN": [41.4, 41.7, 38.7, 39.4, 40.9, 42.6, 43.9, 40.4, 38.6, 37.9, 40.0, 40.2, 38.6, 35.9, 39.4, 39.2, 37.2, 36.5], "HSE06": [37.7, 37.9, 35.0, 35.5, 37.0, 38.7, 40.1, 36.6, 35.2, 34.5, 36.4, 36.6, 35.2, 32.6, 35.8, 35.7, 33.8, 33.1], "PBEsol": [40.8, 40.8, 37.9, 38.7, 40.2, 41.8, 43.0, 39.6, 38.1, 37.4, 39.4, 39.6, 38.1, 35.7, 38.8, 38.8, 36.9, 36.1]}, "standard_deviation_of_single_slips_r2SCAN_mJ_per_m2": 2.1, "at_the_fault_r2SCAN": {"on_the_coarser_mesh_mJ_per_m2": 39.6, "expansion_along_the_normal_ang": 0.031, "bonds_across_a_plane": {"Ga–Sb": {"count": 18.0, "mean_ang": 2.678}, "In–Sb": {"count": 18.0, "mean_ang": 2.825}}}, "before_the_slip_r2SCAN": {"a_ang": 6.345, "a_over_the_host's": 1.0346, "bonds_in_the_cell": {"Ga–Sb": {"count": 144.0, "mean_ang": 2.678}, "In–Sb": {"count": 144.0, "mean_ang": 2.821}}, "mean_bader_charges_e": {"In": 0.52, "Ga": 0.39, "Sb": -0.46}, "cell_ang": [[13.459, -7.771, 0.0], [0.0, 15.541, 0.0], [0.0, 0.0, 21.979]], "atoms_ang": ["In 2.278 1.313 0.397", "Ga 4.538 5.163 0.467", "Ga 6.745 1.248 0.374", "In 8.895 5.147 0.509", "Ga 11.128 1.202 0.445", "In -0.011 12.958 0.460", "In 2.250 9.029 0.429", "In 4.551 -2.570 0.446", "Ga 6.776 9.070 0.480", "Ga 8.961 -2.545 0.482", "In 11.201 -6.416 0.488", "Ga -0.033 5.235 0.508", "Sb 2.238 1.218 3.214", "Sb 4.642 5.219 3.132", "Sb 6.715 1.156 3.069", "Sb 9.005 5.282 3.329", "Sb 11.165 1.170 3.108", "Sb -0.004 13.106 3.283", "Sb 2.271 9.116 3.234", "Sb 4.455 -2.468 3.278", "Sb 6.838 9.037 3.162", "Sb 8.906 -2.607 3.183", "Sb 11.111 -6.496 3.313", "Sb -0.098 5.228 3.161", "In 4.524 2.581 4.149", "Ga 6.774 6.516 4.118", "In 8.925 2.566 4.085", "Ga 11.230 6.531 4.174", "In -0.069 10.389 4.086", "Ga 2.233 -1.245 4.178", "In 4.582 10.399 4.161", "Ga 6.710 -1.309 4.105", "Ga 8.938 -5.154 4.091", "Ga 11.133 -1.341 4.021", "In -0.024 2.592 4.153", "In 2.275 6.450 4.124", "Sb 4.503 2.609 7.000", "Sb 6.655 6.415 6.804", "Sb 8.841 2.645 6.894", "Sb 11.352 6.585 6.837", "Sb -0.006 10.353 6.888", "Sb 2.254 -1.148 6.846", "Sb 4.598 10.274 6.975", "Sb 6.584 -1.329 6.805", "Sb 8.859 -5.111 6.773", "Sb 11.185 -1.303 6.685", "Sb 0.109 2.599 6.963", "Sb 2.351 6.369 6.961", "Ga 0.065 0.075 7.791", "Ga 2.281 3.847 7.877", "Ga 4.466 0.046 7.742", "Ga 6.698 3.921 7.789", "In 8.911 -0.032 7.767", "In 11.179 3.932 7.824", "In -0.002 7.700 7.798", "In 2.296 11.714 7.754", "Ga 4.525 7.705 7.757", "Ga 6.723 -3.847 7.754", "In 8.958 7.771 7.753", "In 11.189 -3.891 7.807", "Sb 0.003 0.116 10.478", "Sb 2.102 3.849 10.551", "Sb 4.390 0.105 10.415", "Sb 6.868 3.954 10.463", "Sb 9.052 -0.084 10.586", "Sb 11.158 3.783 10.643", "Sb -0.158 7.665 10.622", "Sb 2.243 11.683 10.553", "Sb 4.519 7.737 10.403", "Sb 6.866 -3.791 10.437", "Sb 9.128 7.671 10.586", "Sb 11.162 -3.919 10.654", "Ga 2.215 1.314 11.412", "In 4.480 5.109 11.411", "In 6.744 1.301 11.443", "Ga 9.041 5.138 11.492", "Ga 11.162 1.243 11.514", "In -0.036 13.020 11.487", "In 2.210 9.008 11.385", "In 4.542 -2.515 11.452", "In 6.802 9.074 11.380", "Ga 9.003 -2.579 11.479", "Ga 11.248 -6.489 11.431", "Ga -0.100 5.129 11.476", "Sb 2.362 1.254 14.121", "Sb 4.478 4.998 14.220", "Sb 6.740 1.298 14.290", "Sb 9.116 5.063 14.180", "Sb 11.101 1.261 14.190", "Sb 0.070 13.092 14.295", "Sb 2.270 9.077 14.187", "Sb 4.524 -2.415 14.283", "Sb 6.707 9.028 14.189", "Sb 8.902 -2.482 14.148", "Sb 11.222 -6.616 14.102", "Sb -0.172 5.211 14.143", "Ga 4.515 2.501 15.121", "In 6.780 6.358 15.100", "Ga 8.947 2.548 15.128", "Ga 11.252 6.443 15.088", "In -0.035 10.387 15.104", "Ga 2.294 -1.216 15.152", "In 4.508 10.456 15.183", "Ga 6.750 -1.235 15.174", "In 8.993 -5.155 15.063", "Ga 11.105 -1.266 15.040", "In 0.021 2.543 15.066", "In 2.201 6.423 15.089", "Sb 4.562 2.488 17.808", "Sb 6.742 6.277 17.904", "Sb 8.905 2.515 17.825", "Sb 11.307 6.531 17.764", "Sb 0.134 10.446 17.909", "Sb 2.293 -1.241 17.846", "Sb 4.515 10.494 18.000", "Sb 6.737 -1.305 17.869", "Sb 8.835 -5.114 17.877", "Sb 11.075 -1.218 17.723", "Sb -0.012 2.500 17.890", "Sb 2.232 6.458 17.888", "Ga 0.040 -0.027 18.692", "In 2.288 3.825 18.843", "Ga 4.538 -0.023 18.700", "Ga 6.720 3.751 18.770", "Ga 8.912 -0.010 18.748", "In 11.207 3.885 18.775", "In -0.070 7.781 18.782", "Ga 2.292 11.764 18.754", "In 4.535 7.777 18.824", "Ga 6.724 -3.816 18.836", "In 8.970 7.763 18.753", "In 11.169 -3.840 18.796", "Sb -0.023 0.020 21.356", "Sb 2.231 4.048 21.662", "Sb 4.594 0.044 21.367", "Sb 6.626 3.774 21.473", "Sb 8.941 -0.028 21.465", "Sb 11.170 3.741 21.598", "Sb -0.126 7.727 21.596", "Sb 2.271 11.671 21.410", "Sb 4.623 7.708 21.633", "Sb 6.862 -3.937 21.525", "Sb 8.907 7.797 21.552", "Sb 11.211 -3.725 21.622"]}, "run_times": ["r²SCAN relaxation of the perfect crystal, in the DFT code (2 atoms): 9 s on 8 vCPUs (AMD EPYC).", "r²SCAN relaxation and single point of the perfect alloy, in the DFT code, 3 runs (144 atoms): 1,144 to 2,017 s each on 16 vCPUs (AMD EPYC 9755, Intel Xeon).", "r²SCAN relaxation and single point of the alloy, slipped on one plane, in the DFT code, 54 runs (144 atoms): 419 to 2,083 s each on 16 vCPUs (AMD EPYC, AMD EPYC 9755, Intel Xeon).", "HSE06 single points on r²SCAN's structures, in the DFT code (144 atoms): 316 s on one H100.", "PBEsol search for the perfect crystal's volume, in the DFT code (2 atoms): 5 s on 8 vCPUs (AMD EPYC).", "PBEsol single points on r²SCAN's structures, in the DFT code, 19 runs (144 atoms): 147 to 528 s each on 16 vCPUs (AMD EPYC, AMD EPYC 9755, Intel Xeon, Intel Xeon 6975P-C, Intel Xeon Platinum 8259CL)."]}